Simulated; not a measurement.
{"formula": "Nb4AgAu5", "space_group": "P4/mmm", "property": "Mössbauer parameters", "of": {"nucleus": "197Au"}, "method": {"name": "r²SCAN", "program": "dft", "known_error": "Those of linear gold(I) were 11 to 38% too small, and those of square-planar gold(III) up to 1.9 mm/s off, most of all where the measured one is near zero."}, "notes": ["Spin–orbit coupling is left out, which can move the gradients at and beside Au. In our tests it moved some heavy elements' by next to nothing, and Bi's in Bi₂Se₃ by over half.", "The line was fitted to shifts from −1.47 to +2.45 mm/s, so one outside that range may be further off."], "caution": "Some of these results are doubtful; see the notes after them.", "values": {"sites": {"Au1": {"isomer_shift_mm_per_s": null, "quadrupole_splitting_mm_per_s": -1.8, "Vzz_1e21_V_per_m2": -17.0, "asymmetry": 0, "Vzz_axis": "along c"}, "Au2": {"isomer_shift_mm_per_s": null, "quadrupole_splitting_mm_per_s": -0.34, "Vzz_1e21_V_per_m2": -3.25, "asymmetry": 0, "Vzz_axis": "along c"}, "Au3": {"isomer_shift_mm_per_s": null, "quadrupole_splitting_mm_per_s": -1.82, "Vzz_1e21_V_per_m2": -17.2, "asymmetry": 0, "Vzz_axis": "along c"}}}, "structure": {"cell": {"a": 2.892, "c": 20.793}, "sites": [["Nb", "2g", 0, 0, 0.1998], ["Nb", "2g", 0, 0, 0.3999], ["Ag", "1a", 0, 0, 0], ["Au", "1d", 0.5, 0.5, 0.5], ["Au", "2h", 0.5, 0.5, 0.1017], ["Au", "2h", 0.5, 0.5, 0.2998]], "relaxed_in": "r²SCAN", "starting_structure": "a calculated one from the Alexandria database"}, "ground_state": {"method": "r²SCAN", "program": "dft", "energy_above_hull_meV_per_atom": 37, "magnetic_order": "none"}, "notes_on_the_results": {"notes": ["The parameters are for atoms at rest. Velocities are for the γ ray of 77.3 keV. The splitting has the sign of eQVzz, for the ground level's tabulated quadrupole moment Q of +547 mb (Stone, IAEA, INDC(NDS)-0833, 2021). A site's number counts its element's sites in the structure's order.", "At Au1 the isomer shift comes out as +3.94 mm/s.", "At Au2 the isomer shift comes out as +2.78 mm/s.", "At Au2, a coarser mesh of k-points changes the quadrupole splitting by 0.02 mm/s.", "At Au3 the isomer shift comes out as +3.92 mm/s.", "By Löwdin's projections in the DFT code, Au1's d orbitals hold 9.52 electrons, and dxy + dx²−y² − (dxz + dyz)/2 − dz² is +0.06, with z along the axis of Vzz; Au2's d orbitals hold 9.64 electrons, and dxy + dx²−y² − (dxz + dyz)/2 − dz² is +0.02, with z along the axis of Vzz; Au3's d orbitals hold 9.53 electrons, and dxy + dx²−y² − (dxz + dyz)/2 − dz² is +0.06, with z along the axis of Vzz. These counts move charge from anions to cations, so they compare only between sites with like neighbours, and to about 0.03 electron. A positive imbalance makes Vzz more positive, but uneven p orbitals, which aren't counted, often outweigh it.", "The isomer shift is against a source in Pt, from the density at the nucleus by a straight line that is fitted to the measured shifts of 12 sites. It misses those by nearly a fifth of their range, so the shift isn't given as a value."]}, "run_times": {"this_property": ["r²SCAN single point with electric field gradients (10 atoms, 2,352 k-points): 2.0 min on 4 vCPUs (Intel Xeon).", "r²SCAN single point with electric field gradients on a coarser k-mesh as a check (10 atoms, 1,024 k-points): 46 s on 4 vCPUs (Intel Xeon).", "r²SCAN single point (10 atoms, 576 k-points): 34 s on 4 vCPUs (AMD EPYC).", "Together these used 13 vCPU-minutes."]}}